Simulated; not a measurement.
{"material": "monolayer ZrSe₃ on Os(10-10)", "family": "contacts to monolayer semiconductors", "design": {"channel": "ZrSe3", "contact": "Os", "face": "(10-10)"}, "system": "monolayer ZrSe₃ on Os(10-10)", "channel": "ZrSe₃", "contact": "Os", "contact_structure": "hcp", "contact_face": "(10-10)", "method": "One unstrained sheet on a slab of the contact, relaxed in r²SCAN+rVV10 by our DFT code, with 0.1 eV of Gaussian smearing, from a structure that the learned potential PET-MAD had chosen and relaxed. The free sheet's HSE06 band edges, with spin–orbit shifts from r²SCAN in VASP, are placed by the electrostatic potential at the sheet's innermost atoms. The values are the cells' weighted mean.", "check_against_measurements": {"summary": "Against published spectra of 18 monolayers on clean conductors (such as those of Bruix et al.), hole barriers were 0.20 eV off (root mean square, and 0.64 at worst), and the change from one channel to another 0.13 eV off, while three monolayer transistors' electron barriers (Xing et al. and Liu et al.) were 0.16 to 0.63 eV under the calculated ones. The change from one contact to another is much less sure: in those spectra it was 0.23 eV off, no better than predicting no change (0.20), and in devices, mostly of thicker flakes that were calculated as one sheet, it was 0.34 eV off against 0.42, a gain that rests on one laboratory's series, with only 5 of 14 large calculated changes measured at half their size or more. One more measured contact gave no result, as its relaxation didn't settle. A later comparison, with one spectrum each of MoSSe, WSSe, PtTe₂, phosphorene, arsenene and PbI₂ (such as that of Sakano et al.), was worse: their hole barriers were 0.38 eV off (0.73 for phosphorene), and a change of channel 0.41 eV, against 0.73 for predicting none. Beyond those, only the dichalcogenides of Mo and W, PtSe₂, InSe and GaSe were compared. The other properties, the metallic compounds and most of the other contacts weren't.", "properties": {"electron barrier": {"bar": "missed, with an error of 0.23 eV in a change of contact in spectra, against 0.20 for predicting no change, though it met the bar in devices and, over all the spectra, for a change of channel", "least_change_taken_as_resolved": "0.45 eV"}, "hole barrier": {"bar": "missed, with an error of 0.23 eV in a change of contact in spectra, against 0.20 for predicting no change, though it met the bar in devices and, over all the spectra, for a change of channel", "least_change_taken_as_resolved": "0.45 eV"}}, "failed": {"a barrier's change between two contacts, against spectra": "an error in a change of 0.23 eV, against a bar of 0.40 and 0.20 for predicting no change, though it beat that against devices"}}, "limits": "This is an ideal, clean and static contact to an undoped sheet, unlike a metal that is evaporated straight onto one. The free sheet's edges are moved rigidly, which leaves out the contact's screening of the gap and the mixing of their states. Barriers read from transistors can be far lower. Only pure Fe, Co and Ni have spin, and no charge density wave is looked for, though a contact's free top layer can relax into one. The sheet can shift one thin slab's work function by up to about 0.3 eV.", "caution": "Some of these results are doubtful; see the notes after them.", "definitions": "The electron barrier is the sheet's conduction edge less the Fermi level, and the hole barrier the Fermi level less its valence edge. The spacing is between the two facing planes of atoms. The work of separation parts the two without letting either relax.", "free_sheet": {"structure": "ZrSe₃ type", "lattice_A": [3.761, 5.448], "ionisation_energy_eV": 5.752, "electron_affinity_eV": 4.528}, "values": {"electron_barrier_eV": 0.267, "hole_barrier_eV": 0.956, "work_function_of_slab_underside_eV": 5.207, "vacuum_level_change_on_adding_sheet_eV": 0.195, "rigid_work_of_separation_J_per_m2": 2.986, "spacing_between_outer_planes_A": 2.057}, "cells": [{"contact_thickness": "8 planes", "contact_strains": [0.0038, -0.0361], "area_A2": 102.46, "weight": 0.5, "values": {"electron_barrier_eV": 0.248, "hole_barrier_eV": 0.976, "work_function_of_slab_underside_eV": 5.221, "vacuum_level_change_on_adding_sheet_eV": 0.024, "rigid_work_of_separation_J_per_m2": 2.537, "spacing_between_outer_planes_A": 2.15}, "largest_force_eV_per_A": 0.031, "structure_from_learned_potential": {"cell_A": [[-7.522, 5.448, 0.0], [-3.761, -10.897, 0.0], [0.0, 0.0, 30.41]], "symbols": ["Zr", "Zr", "Se", "Se", "Se", "Se", "Se", "Se", "Zr", "Zr", "Se", "Se", "Se", "Se", "Se", "Se", "Zr", "Zr", "Se", "Se", "Se", "Se", "Se", "Se", "Zr", "Zr", "Se", "Se", "Se", "Se", "Se", "Se", "Zr", "Zr", "Se", "Se", "Se", "Se", "Se", "Se", "Os", "Os", "Os", "Os", "Os", "Os", "Os", "Os", "Os", "Os", "Os", "Os", "Os", "Os", "Os", "Os", "Os", "Os", "Os", "Os", "Os", "Os", "Os", "Os", "Os", "Os", "Os", "Os", "Os", "Os", "Os", "Os", "Os", "Os", "Os", "Os", "Os", "Os", "Os", "Os", "Os", "Os", "Os", "Os", "Os", "Os", "Os", "Os", "Os", "Os", "Os", "Os", "Os", "Os", "Os", "Os", "Os", "Os", "Os", "Os", "Os", "Os", "Os", "Os", "Os", "Os", "Os", "Os", "Os", "Os", "Os", "Os"], "positions_A": [[-13.848, -8.629, 21.748], [-11.942, -6.079, 18.752], [-14.097, -7.207, 17.17], [-11.97, -7.46, 23.407], [-13.812, -4.794, 17.323], [-11.874, -4.29, 23.353], [-13.7, -5.893, 20.863], [-11.945, -3.176, 19.69], [-13.776, -3.12, 21.785], [-12.012, -0.515, 18.634], [-13.826, -2.015, 17.124], [-11.879, -1.923, 23.332], [-13.983, 0.819, 17.017], [-11.997, 1.077, 23.301], [-13.833, -0.42, 20.624], [-12.0, 2.289, 19.717], [-10.054, -8.595, 21.813], [-8.196, -6.054, 18.664], [-10.02, -7.568, 17.221], [-8.153, -7.396, 23.41], [-10.21, -4.869, 17.102], [-8.2, -4.355, 23.251], [-10.035, -5.901, 20.678], [-8.207, -3.137, 19.568], [-10.056, -3.136, 21.644], [-8.104, -0.449, 18.74], [-10.752, -2.007, 16.246], [-8.208, -1.986, 23.311], [-10.051, 0.84, 17.281], [-8.217, 1.073, 23.371], [-10.09, -0.453, 20.589], [-8.17, 2.23, 19.784], [-6.34, -3.15, 21.683], [-4.288, -0.466, 19.041], [-7.09, -1.774, 16.423], [-4.466, -2.007, 23.346], [-5.985, 0.711, 17.255], [-4.387, 1.134, 23.407], [-6.357, -0.423, 20.77], [-4.383, 2.258, 19.852], [-6.268, 3.046, 14.8], [-8.808, -1.205, 14.806], [-5.036, 0.648, 14.875], [-7.522, -3.668, 14.887], [-3.725, -1.841, 14.847], [0.025, -0.017, 14.828], [-6.302, -6.081, 15.029], [-2.486, -4.242, 14.83], [-5.02, -8.52, 14.812], [-8.742, -5.776, 14.038], [-7.531, 0.94, 14.035], [-7.52, -8.193, 14.045], [-6.253, -1.491, 14.085], [-2.515, 0.29, 14.05], [-10.015, -3.359, 14.008], [-5.005, -3.938, 14.047], [-1.242, -2.124, 14.045], [-3.793, -6.328, 14.066], [-6.895, 4.238, 12.484], [-9.403, 0.0, 12.484], [-5.642, 1.816, 12.484], [-8.149, -2.421, 12.484], [-4.388, -0.605, 12.484], [-4.388, -9.686, 12.484], [-6.895, -4.843, 12.484], [-3.134, -3.027, 12.484], [-5.642, -7.264, 12.484], [-9.403, -4.54, 11.688], [-8.149, 2.119, 11.688], [-8.149, -6.962, 11.688], [-6.895, -0.303, 11.688], [-3.134, 1.513, 11.688], [-3.134, -7.567, 11.688], [-5.642, -2.724, 11.688], [-1.88, -0.908, 11.688], [-4.388, -5.146, 11.688], [-7.522, 5.448, 10.073], [-2.507, -4.238, 10.073], [-6.268, 3.027, 10.073], [-8.776, -1.211, 10.073], [-5.015, 0.605, 10.073], [-5.015, -8.475, 10.073], [-7.522, -3.632, 10.073], [-3.761, -1.816, 10.073], [-6.268, -6.054, 10.073], [-10.03, -3.33, 9.268], [-1.254, -2.119, 9.268], [-8.776, -5.751, 9.268], [-7.522, 0.908, 9.268], [-7.522, -8.172, 9.268], [-3.761, -6.356, 9.268], [-6.268, -1.513, 9.268], [-2.507, 0.303, 9.268], [-5.015, -3.935, 9.268], [-4.388, -9.686, 7.697], [-3.134, -3.027, 7.697], [-6.895, 4.238, 7.697], [-9.403, 0.0, 7.697], [-5.642, 1.816, 7.697], [-5.642, -7.264, 7.697], [-8.149, -2.421, 7.697], [-4.388, -0.605, 7.697], [-6.895, -4.843, 7.697], [-3.134, -7.567, 7.0], [-1.88, -0.908, 7.0], [-9.403, -4.54, 7.0], [-8.149, 2.119, 7.0], [-8.149, -6.962, 7.0], [-4.388, -5.146, 7.0], [-6.895, -0.303, 7.0], [-3.134, 1.513, 7.0], [-5.642, -2.724, 7.0]]}, "structure_after_dft": {"cell_A": [[-7.522, 5.448, 0.0], [-3.761, -10.897, 0.0], [0.0, 0.0, 30.41]], "symbols": ["Zr", "Zr", "Se", "Se", "Se", "Se", "Se", "Se", "Zr", "Zr", "Se", "Se", "Se", "Se", "Se", "Se", "Zr", "Zr", "Se", "Se", "Se", "Se", "Se", "Se", "Zr", "Zr", "Se", "Se", "Se", "Se", "Se", "Se", "Zr", "Zr", "Se", "Se", "Se", "Se", "Se", "Se", "Os", "Os", "Os", "Os", "Os", "Os", "Os", "Os", "Os", "Os", "Os", "Os", "Os", "Os", "Os", "Os", "Os", "Os", "Os", "Os", "Os", "Os", "Os", "Os", "Os", "Os", "Os", "Os", "Os", "Os", "Os", "Os", "Os", "Os", "Os", "Os", "Os", "Os", "Os", "Os", "Os", "Os", "Os", "Os", "Os", "Os", "Os", "Os", "Os", "Os", "Os", "Os", "Os", "Os", "Os", "Os", "Os", "Os", "Os", "Os", "Os", "Os", "Os", "Os", "Os", "Os", "Os", "Os", "Os", "Os", "Os", "Os"], "positions_A": [[-13.859, -8.71, 21.707], [-11.955, -6.14, 18.708], [-14.038, -7.354, 17.176], [-11.971, -7.476, 23.285], [-13.822, -4.907, 17.202], [-11.897, -4.456, 23.265], [-13.726, -5.976, 20.796], [-11.962, -3.282, 19.626], [-13.795, -3.223, 21.741], [-12.03, -0.634, 18.62], [-13.889, -2.146, 16.96], [-11.904, -1.984, 23.233], [-13.872, 0.763, 17.074], [-11.992, 0.953, 23.232], [-13.841, -0.528, 20.608], [-12.028, 2.189, 19.671], [-10.056, -8.69, 21.761], [-8.214, -6.118, 18.649], [-10.041, -7.608, 17.247], [-8.167, -7.445, 23.3], [-10.19, -4.896, 17.128], [-8.212, -4.484, 23.2], [-10.034, -5.991, 20.643], [-8.225, -3.23, 19.541], [-10.073, -3.239, 21.628], [-8.118, -0.521, 18.731], [-10.732, -2.054, 16.305], [-8.224, -2.01, 23.214], [-10.059, 0.751, 17.293], [-8.22, 0.95, 23.275], [-10.112, -0.548, 20.566], [-8.18, 2.148, 19.736], [-6.349, -3.242, 21.669], [-4.295, -0.587, 18.968], [-7.102, -1.825, 16.498], [-4.47, -2.034, 23.259], [-6.011, 0.715, 17.252], [-4.402, 0.984, 23.313], [-6.351, -0.522, 20.727], [-4.378, 2.169, 19.766], [-6.26, 3.046, 14.812], [-8.806, -1.205, 14.845], [-5.062, 0.638, 14.887], [-7.516, -3.669, 14.868], [-3.736, -1.85, 14.852], [0.033, -0.016, 14.858], [-6.321, -6.062, 14.966], [-2.48, -4.24, 14.837], [-5.011, -8.484, 14.849], [-8.751, -5.758, 14.074], [-7.54, 0.938, 14.06], [-7.528, -8.206, 14.069], [-6.259, -1.505, 14.109], [-2.517, 0.302, 14.121], [-10.012, -3.366, 14.038], [-4.99, -3.94, 14.082], [-1.237, -2.103, 14.077], [-3.79, -6.324, 14.085], [-6.895, 4.238, 12.519], [-9.403, 0.0, 12.519], [-5.642, 1.816, 12.519], [-8.149, -2.421, 12.519], [-4.388, -0.605, 12.519], [-4.388, -9.686, 12.519], [-6.895, -4.843, 12.519], [-3.134, -3.027, 12.519], [-5.642, -7.264, 12.519], [-9.403, -4.54, 11.723], [-8.149, 2.119, 11.723], [-8.149, -6.962, 11.723], [-6.895, -0.303, 11.723], [-3.134, 1.513, 11.723], [-3.134, -7.567, 11.723], [-5.642, -2.724, 11.723], [-1.88, -0.908, 11.723], [-4.388, -5.146, 11.723], [-7.522, 5.448, 10.107], [-2.507, -4.238, 10.107], [-6.268, 3.027, 10.107], [-8.776, -1.211, 10.107], [-5.015, 0.605, 10.107], [-5.015, -8.475, 10.107], [-7.522, -3.632, 10.107], [-3.761, -1.816, 10.107], [-6.268, -6.054, 10.107], [-10.03, -3.33, 9.299], [-1.254, -2.119, 9.299], [-8.776, -5.751, 9.299], [-7.522, 0.908, 9.299], [-7.522, -8.172, 9.299], [-3.761, -6.356, 9.299], [-6.268, -1.513, 9.299], [-2.507, 0.303, 9.299], [-5.015, -3.935, 9.299], [-4.388, -9.686, 7.721], [-3.134, -3.027, 7.721], [-6.895, 4.238, 7.721], [-9.403, 0.0, 7.721], [-5.642, 1.816, 7.721], [-5.642, -7.264, 7.721], [-8.149, -2.421, 7.721], [-4.388, -0.605, 7.721], [-6.895, -4.843, 7.721], [-3.134, -7.567, 7.004], [-1.88, -0.908, 7.004], [-9.403, -4.54, 7.004], [-8.149, 2.119, 7.004], [-8.149, -6.962, 7.004], [-4.388, -5.146, 7.004], [-6.895, -0.303, 7.004], [-3.134, 1.513, 7.004], [-5.642, -2.724, 7.004]]}}, {"contact_thickness": "10 planes", "contact_strains": [0.0038, -0.0361], "area_A2": 102.46, "weight": 0.5, "values": {"electron_barrier_eV": 0.287, "hole_barrier_eV": 0.937, "work_function_of_slab_underside_eV": 5.192, "vacuum_level_change_on_adding_sheet_eV": 0.365, "rigid_work_of_separation_J_per_m2": 3.434, "spacing_between_outer_planes_A": 1.964}, "largest_force_eV_per_A": 0.025, "structure_from_learned_potential": {"cell_A": [[-7.522, 5.448, 0.0], [-3.761, -10.897, 0.0], [0.0, 0.0, 32.807]], "symbols": ["Zr", "Zr", "Se", "Se", "Se", "Se", "Se", "Se", "Zr", "Zr", "Se", "Se", "Se", "Se", "Se", "Se", "Zr", "Zr", "Se", "Se", "Se", "Se", "Se", "Se", "Zr", "Zr", "Se", "Se", "Se", "Se", "Se", "Se", "Zr", "Zr", "Se", "Se", "Se", "Se", "Se", "Se", "Os", "Os", "Os", "Os", "Os", "Os", "Os", "Os", "Os", "Os", "Os", "Os", "Os", "Os", "Os", "Os", "Os", "Os", "Os", "Os", "Os", "Os", "Os", "Os", "Os", "Os", "Os", "Os", "Os", "Os", "Os", "Os", "Os", "Os", "Os", "Os", "Os", "Os", "Os", "Os", "Os", "Os", "Os", "Os", "Os", "Os", "Os", "Os", "Os", "Os", "Os", "Os", "Os", "Os", "Os", "Os", "Os", "Os", "Os", "Os", "Os", "Os", "Os", "Os", "Os", "Os", "Os", "Os", "Os", "Os", "Os", "Os", "Os", "Os", "Os", "Os", "Os", "Os", "Os", "Os", "Os", "Os", "Os", "Os", "Os", "Os", "Os", "Os", "Os", "Os"], "positions_A": [[-13.849, -8.629, 24.144], [-11.943, -6.077, 21.148], [-14.098, -7.205, 19.567], [-11.972, -7.46, 25.805], [-13.813, -4.792, 19.719], [-11.874, -4.292, 25.749], [-13.701, -5.892, 23.26], [-11.946, -3.175, 22.086], [-13.777, -3.12, 24.182], [-12.012, -0.516, 21.03], [-13.828, -2.014, 19.521], [-11.88, -1.925, 25.729], [-13.982, 0.82, 19.416], [-11.996, 1.076, 25.695], [-13.833, -0.42, 23.021], [-12.001, 2.291, 22.114], [-10.055, -8.595, 24.211], [-8.197, -6.053, 21.062], [-10.02, -7.568, 19.619], [-8.153, -7.396, 25.807], [-10.21, -4.867, 19.5], [-8.2, -4.357, 25.646], [-10.036, -5.901, 23.075], [-8.208, -3.137, 21.966], [-10.057, -3.137, 24.04], [-8.106, -0.449, 21.136], [-10.754, -2.006, 18.644], [-8.208, -1.988, 25.709], [-10.05, 0.84, 19.678], [-8.219, 1.073, 25.768], [-10.09, -0.453, 22.986], [-8.171, 2.231, 22.181], [-6.34, -3.15, 24.08], [-4.289, -0.464, 21.438], [-7.088, -1.774, 18.82], [-4.466, -2.008, 25.744], [-5.986, 0.712, 19.652], [-4.388, 1.134, 25.805], [-6.359, -0.422, 23.166], [-4.384, 2.259, 22.25], [-6.268, 3.046, 17.199], [-8.808, -1.206, 17.205], [-5.036, 0.648, 17.274], [-7.522, -3.668, 17.285], [-3.726, -1.841, 17.245], [0.025, -0.017, 17.227], [-6.302, -6.08, 17.427], [-2.485, -4.243, 17.228], [-5.021, -8.52, 17.21], [-8.743, -5.776, 16.435], [-7.532, 0.94, 16.432], [-7.521, -8.193, 16.442], [-6.254, -1.49, 16.482], [-2.515, 0.29, 16.447], [-10.015, -3.358, 16.404], [-5.006, -3.938, 16.444], [-1.242, -2.123, 16.442], [-3.793, -6.327, 16.463], [-6.895, 4.238, 14.883], [-9.403, 0.0, 14.883], [-5.642, 1.816, 14.883], [-8.149, -2.421, 14.883], [-4.388, -0.605, 14.883], [-4.388, -9.686, 14.883], [-6.895, -4.843, 14.883], [-3.134, -3.027, 14.883], [-5.642, -7.264, 14.883], [-9.403, -4.54, 14.083], [-8.149, 2.119, 14.083], [-8.149, -6.962, 14.083], [-6.895, -0.303, 14.083], [-3.134, 1.513, 14.083], [-3.134, -7.567, 14.083], [-5.642, -2.724, 14.083], [-1.88, -0.908, 14.083], [-4.388, -5.146, 14.083], [-7.522, 5.448, 12.48], [-2.507, -4.238, 12.48], [-6.268, 3.027, 12.48], [-8.776, -1.211, 12.48], [-5.015, 0.605, 12.48], [-5.015, -8.475, 12.48], [-7.522, -3.632, 12.48], [-3.761, -1.816, 12.48], [-6.268, -6.054, 12.48], [-10.03, -3.33, 11.68], [-1.254, -2.119, 11.68], [-8.776, -5.751, 11.68], [-7.522, 0.908, 11.68], [-7.522, -8.172, 11.68], [-3.761, -6.356, 11.68], [-6.268, -1.513, 11.68], [-2.507, 0.303, 11.68], [-5.015, -3.935, 11.68], [-4.388, -9.686, 10.074], [-3.134, -3.027, 10.074], [-6.895, 4.238, 10.074], [-9.403, 0.0, 10.074], [-5.642, 1.816, 10.074], [-5.642, -7.264, 10.074], [-8.149, -2.421, 10.074], [-4.388, -0.605, 10.074], [-6.895, -4.843, 10.074], [-3.134, -7.567, 9.268], [-1.88, -0.908, 9.268], [-9.403, -4.54, 9.268], [-8.149, 2.119, 9.268], [-8.149, -6.962, 9.268], [-4.388, -5.146, 9.268], [-6.895, -0.303, 9.268], [-3.134, 1.513, 9.268], [-5.642, -2.724, 9.268], [-5.015, -8.475, 7.698], [-3.761, -1.816, 7.698], [-7.522, 5.448, 7.698], [-2.507, -4.238, 7.698], [-6.268, 3.027, 7.698], [-6.268, -6.054, 7.698], [-8.776, -1.211, 7.698], [-5.015, 0.605, 7.698], [-7.522, -3.632, 7.698], [-3.761, -6.356, 7.0], [-2.507, 0.303, 7.0], [-10.03, -3.33, 7.0], [-1.254, -2.119, 7.0], [-8.776, -5.751, 7.0], [-5.015, -3.935, 7.0], [-7.522, 0.908, 7.0], [-7.522, -8.172, 7.0], [-6.268, -1.513, 7.0]]}, "structure_after_dft": {"cell_A": [[-7.522, 5.448, 0.0], [-3.761, -10.897, 0.0], [0.0, 0.0, 32.807]], "symbols": ["Zr", "Zr", "Se", "Se", "Se", "Se", "Se", "Se", "Zr", "Zr", "Se", "Se", "Se", "Se", "Se", "Se", "Zr", "Zr", "Se", "Se", "Se", "Se", "Se", "Se", "Zr", "Zr", "Se", "Se", "Se", "Se", "Se", "Se", "Zr", "Zr", "Se", "Se", "Se", "Se", "Se", "Se", "Os", "Os", "Os", "Os", "Os", "Os", "Os", "Os", "Os", "Os", "Os", "Os", "Os", "Os", "Os", "Os", "Os", "Os", "Os", "Os", "Os", "Os", "Os", "Os", "Os", "Os", "Os", "Os", "Os", "Os", "Os", "Os", "Os", "Os", "Os", "Os", "Os", "Os", "Os", "Os", "Os", "Os", "Os", "Os", "Os", "Os", "Os", "Os", "Os", "Os", "Os", "Os", "Os", "Os", "Os", "Os", "Os", "Os", "Os", "Os", "Os", "Os", "Os", "Os", "Os", "Os", "Os", "Os", "Os", "Os", "Os", "Os", "Os", "Os", "Os", "Os", "Os", "Os", "Os", "Os", "Os", "Os", "Os", "Os", "Os", "Os", "Os", "Os", "Os", "Os"], "positions_A": [[-13.577, -8.744, 24.217], [-11.724, -6.147, 21.112], [-14.175, -7.264, 19.624], [-11.614, -7.551, 25.744], [-12.894, -4.897, 18.971], [-11.588, -4.506, 25.588], [-13.351, -6.046, 23.192], [-11.691, -3.341, 21.897], [-13.534, -3.296, 24.15], [-11.554, -0.662, 21.218], [-14.466, -2.344, 18.846], [-11.611, -2.015, 25.595], [-13.305, 0.477, 19.583], [-11.684, 0.775, 25.604], [-13.57, -0.632, 22.987], [-11.684, 2.113, 22.155], [-9.73, -8.775, 24.152], [-7.877, -6.133, 20.957], [-9.988, -7.535, 19.671], [-7.885, -7.428, 25.572], [-9.174, -4.777, 18.767], [-7.947, -4.619, 25.592], [-9.742, -6.007, 22.914], [-7.893, -3.318, 21.916], [-9.769, -3.301, 23.984], [-7.774, -0.602, 21.077], [-10.816, -1.935, 18.798], [-7.949, -2.147, 25.621], [-9.643, 0.693, 19.634], [-7.884, 0.957, 25.766], [-9.678, -0.588, 23.046], [-7.926, 2.118, 22.164], [-6.01, -3.355, 24.15], [-4.151, -0.618, 21.617], [-6.956, -2.012, 18.87], [-4.17, -1.908, 25.664], [-5.618, 0.457, 19.695], [-4.111, 0.729, 25.642], [-6.197, -0.605, 23.204], [-4.059, 2.1, 22.098], [-6.346, 3.008, 17.24], [-8.79, -1.201, 17.338], [-5.055, 0.601, 17.304], [-7.574, -3.653, 17.204], [-3.703, -1.853, 17.293], [0.045, -0.014, 17.279], [-6.263, -5.995, 17.303], [-2.47, -4.226, 17.233], [-5.008, -8.44, 17.341], [-8.776, -5.781, 16.462], [-7.519, 0.901, 16.456], [-7.539, -8.177, 16.486], [-6.247, -1.518, 16.512], [-2.515, 0.295, 16.509], [-10.045, -3.31, 16.404], [-4.988, -3.916, 16.462], [-1.242, -2.132, 16.449], [-3.765, -6.329, 16.494], [-6.895, 4.238, 14.916], [-9.403, 0.0, 14.916], [-5.642, 1.816, 14.916], [-8.149, -2.421, 14.916], [-4.388, -0.605, 14.916], [-4.388, -9.686, 14.916], [-6.895, -4.843, 14.916], [-3.134, -3.027, 14.916], [-5.642, -7.264, 14.916], [-9.403, -4.54, 14.126], [-8.149, 2.119, 14.126], [-8.149, -6.962, 14.126], [-6.895, -0.303, 14.126], [-3.134, 1.513, 14.126], [-3.134, -7.567, 14.126], [-5.642, -2.724, 14.126], [-1.88, -0.908, 14.126], [-4.388, -5.146, 14.126], [-7.522, 5.448, 12.523], [-2.507, -4.238, 12.523], [-6.268, 3.027, 12.523], [-8.776, -1.211, 12.523], [-5.015, 0.605, 12.523], [-5.015, -8.475, 12.523], [-7.522, -3.632, 12.523], [-3.761, -1.816, 12.523], [-6.268, -6.054, 12.523], [-10.03, -3.33, 11.711], [-1.254, -2.119, 11.711], [-8.776, -5.751, 11.711], [-7.522, 0.908, 11.711], [-7.522, -8.172, 11.711], [-3.761, -6.356, 11.711], [-6.268, -1.513, 11.711], [-2.507, 0.303, 11.711], [-5.015, -3.935, 11.711], [-4.388, -9.686, 10.117], [-3.134, -3.027, 10.117], [-6.895, 4.238, 10.117], [-9.403, 0.0, 10.117], [-5.642, 1.816, 10.117], [-5.642, -7.264, 10.117], [-8.149, -2.421, 10.117], [-4.388, -0.605, 10.117], [-6.895, -4.843, 10.117], [-3.134, -7.567, 9.319], [-1.88, -0.908, 9.319], [-9.403, -4.54, 9.319], [-8.149, 2.119, 9.319], [-8.149, -6.962, 9.319], [-4.388, -5.146, 9.319], [-6.895, -0.303, 9.319], [-3.134, 1.513, 9.319], [-5.642, -2.724, 9.319], [-5.015, -8.475, 7.736], [-3.761, -1.816, 7.736], [-7.522, 5.448, 7.736], [-2.507, -4.238, 7.736], [-6.268, 3.027, 7.736], [-6.268, -6.054, 7.736], [-8.776, -1.211, 7.736], [-5.015, 0.605, 7.736], [-7.522, -3.632, 7.736], [-3.761, -6.356, 7.012], [-2.507, 0.303, 7.012], [-10.03, -3.33, 7.012], [-1.254, -2.119, 7.012], [-8.776, -5.751, 7.012], [-5.015, -3.935, 7.012], [-7.522, 0.908, 7.012], [-7.522, -8.172, 7.012], [-6.268, -1.513, 7.012]]}}], "notes_on_the_results": {"notes": ["in the first cell, the atoms of the sheet's lowest plane lie from 1.44 to 2.43 Å over the contact's top plane, and the barriers are means over places that differ by up to 0.06 eV", "in the second cell, the atoms of the sheet's lowest plane lie from 1.48 to 2.41 Å over the contact's top plane, and the barriers are means over places that differ by up to 0.18 eV", "in the slab's own method the sheet's conduction edge lies at +0.01 eV from the Fermi level, so with 0.1 eV of smearing electrons enter that band and hold the Fermi level there; the electron barrier uses HSE06's edge with its spin–orbit shift, which lies at +0.26 eV from that one", "a bond in the sheet has changed by over 10%, so the barriers only say where the free sheet's edges would lie"]}, "run_times": ["starting structure from the learned potential PET-MAD, 2 runs (112 to 130 atoms): 87 to 164 s each on 16 vCPUs (AMD EPYC, Intel Xeon).", "r²SCAN+rVV10 relaxation in our DFT code, 4 runs (112 to 130 atoms): 608 to 5,526 s each on 60 vCPUs (AMD EPYC, Intel Xeon).", "r²SCAN+rVV10 single point in our DFT code, 2 runs (112 to 130 atoms): 172 to 278 s each on 60 vCPUs (AMD EPYC).", "r²SCAN+rVV10 single points on the whole and its two parts in our DFT code, 2 runs (112 to 130 atoms): 164 to 299 s each on 60 vCPUs (AMD EPYC, Intel Xeon)."]}